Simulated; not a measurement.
{"formula": "Al4CON2", "space_group": "I-42m", "property": "surface energy and band edges", "of": {"face": "(1 1 0)", "terminations": ["Al2CO, with Al2N2 at 1.55 Å beneath it as cut", "Al2N2, with Al2CO at 1.55 Å beneath it as cut"]}, "method": {"name": "r²SCAN on a slab, with HSE06 for the band edges that are marked so", "program": "dft", "known_error": "In our tests on ten faces, ionisation energies were on average 0.4 eV off in HSE06 and 0.8 in r²SCAN, and up to 1.1 and 1.7 too low (MgO), and seven faces' affinities 0.3 and 0.4 eV off on average, and up to 0.9 and 1.2; the surface energy is untested."}, "notes": ["The band edges are the crystal's own, and leave out the face's states in the gap, which either side may hold.", "The cut breaks 7.2 Al–N (1.90 Å), 3.6 Al–C (1.90 Å) and 3.6 Al–O (1.96 Å) bonds per nm², for the two new faces together.", "The slab's two sides differ, so its energy and stress are their means, and any pair of numbers is in the order of the terminations.", "The slab is bare and stoichiometric. A learned potential (PET-OMat) chose its cut and starting positions, from which r²SCAN relaxed it, with its middle held. A reconstruction may have been missed.", "The remaining notes are on the crystal's structure and ground state.", "The gap in r²SCAN is typically 20 to 30% too narrow, by our tests."], "values": {"mean_surface_energy_J_per_m2": 2.26, "ionisation_energy_eV": [5.92, 5.35], "electron_affinity_eV": [3.44, 2.87], "ionisation_energy_hse06_eV": [6.36, 5.78], "electron_affinity_hse06_eV": [3.34, 2.76], "filled_surface_states_above_valence_top_eV": 0.62, "mean_tensile_surface_stress_averaged_over_directions_N_per_m": -0.5, "outer_atoms_move_out_from_slab_middle_A": [{"Al": -0.2, "C": 0.17, "O": -0.14}, {"Al": -0.19, "N": -0.03}]}, "structure": {"cell": {"a": 4.391, "c": 8.96}, "sites": [["Al", "8i", 0.2441, 0.2441, 0.1277], ["C", "2a", 0, 0, 0], ["O", "2b", 0, 0, 0.5], ["N", "4d", 0, 0.5, 0.25]], "relaxed_in": "r²SCAN", "starting_structure": "a calculated one from the Alexandria database", "slab": {"atoms": 48, "thickness_A": 18.6, "surface_cell": {"a": 5.45, "b": 5.45, "gamma": 110.6}}}, "ground_state": {"method": "r²SCAN", "program": "dft", "energy_above_hull_meV_per_atom": 72, "magnetic_order": "none"}, "run_times": {"this_property": ["The learned potential PET-OMat, first guess at the structure, which DFT may not use (8 atoms): 9 s on 4 vCPUs (Intel Xeon).", "The learned potential PET-OMat, screening and relaxations of candidate slabs, 4 runs (at most 128 atoms): from 54 s (1 face) to 4.7 min (13 faces) on 16 vCPUs, summing to 7.9 min.", "r²SCAN single point, 16 runs: from 7 s (48 atoms, 16 k-points, cell with vacuum) to 1.8 min (80 atoms, 70 k-points, cell with vacuum) on 16 vCPUs, summing to 8.0 min.", "r²SCAN single point, 12 runs: from 5 s (8 atoms, 128 k-points) to 87 s (8 atoms, 2,210 k-points) on 4 vCPUs (AMD EPYC), summing to 5.0 min.", "r²SCAN relaxation in a fixed cell, 8 runs (cell with vacuum): from 10 s (32 atoms, 9 k-points, 5 steps) to 40 s (88 atoms, 8 k-points, 5 steps) on 16 vCPUs (AMD EPYC), summing to 2.6 min.", "r²SCAN single point with band energies, 4 runs (cell with vacuum): from 16 s (48 atoms, 16 k-points, bands at 24 k-points) to 51 s (88 atoms, 10 k-points, bands at 21 k-points) on 16 vCPUs (AMD EPYC), summing to 2.7 min.", "r²SCAN single point with band energies, 2 runs (8 atoms, bands at 1 k-point): 5 s (147 k-points) and 5 s (75 k-points) on 4 vCPUs (AMD EPYC).", "HSE06 single point with band energies (8 atoms, 147 k-points, bands at 3 k-points): 8 s on 16 vCPUs (AMD EPYC).", "HSE06 single point, 4 runs (cell with vacuum): from 18 s (32 atoms, 9 k-points) to 42 s (48 atoms, 6 k-points) on 16 vCPUs (AMD EPYC), summing to 2.2 min.", "Together these used 6.6 vCPU-hours.", "These runs were for 6 cuts of its faces together."]}}